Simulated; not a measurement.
{"formula": "Na3PoF", "space_group": "Pm-3m", "property": "effective masses", "method": {"name": "r²SCAN without spin–orbit coupling or phonons, as the bare bands' conductivity masses, averaged over each edge's carriers at 300 K", "program": "The DFT code and BoltzTraP2 26.3.1", "known_error": "Without spin–orbit coupling, masses in compounds of Tl, Pb, Bi, Po or At can be far off, and in our tests on two lead chalcogenides were about four times the measured ones or more."}, "notes": ["The distance to the next band is the least at one k-point, among the states within 0.1 eV of the edge.", "Spin–orbit coupling on its heavy atoms can change the masses markedly.", "The remaining notes are on the crystal's structure and ground state.", "Nearly all the compounds of Po from which the hull is built are copies of like elements' compounds, so a missing competing phase is likelier than usual.", "Without spin–orbit coupling, the gap in r²SCAN of a compound of Pb, Bi or Po can be far wider than the real one, as it is in PbTe and Bi₂Te₃.", "With spin–orbit coupling a gap in r²SCAN is usually too narrow, so it needn't be nearer the real one than the gap without."], "caution": "Some of these results are doubtful; see the notes after them.", "structure": {"cell": {"a": 4.747}, "sites": [["Na", "3c", 0, 0.5, 0.5], ["Po", "1a", 0, 0, 0], ["F", "1b", 0.5, 0.5, 0.5]], "relaxed_in": "r²SCAN", "starting_structure": "a guess, made by putting other elements into another crystal's structure, with its cell estimated from like compounds, by learned potentials and a fit to DFT's volumes"}, "values": {"electron_mass_mₑ": 0.21, "electron_density_of_states_mass_mₑ": 0.21, "effective_density_of_conduction_states_at_300_K_per_cm3": 2.3e+18, "conduction_bottom_at": "Γ", "distance_to_the_next_conduction_band_eV": 2.31, "hole_mass_mₑ": 0.72, "hole_density_of_states_mass_mₑ": 2.9, "effective_density_of_valence_states_at_300_K_per_cm3": 1.3e+20, "valence_top_at": "M", "distance_to_the_next_valence_band_eV": 1.08}, "ground_state": {"method": "r²SCAN", "program": "dft", "energy_above_hull_meV_per_atom": 4, "magnetic_order": "none"}, "notes_on_the_results": {"notes": ["With spin–orbit coupling the valence top is at X, so the holes' masses may differ from these."]}, "run_times": {"this_property": ["r²SCAN single point with band energies, 6 runs (5 atoms, 5×5×5 k-mesh): from 6 s (bands at 28 k-points) to 15 s (bands at 251 k-points) on 4 vCPUs (Intel Xeon), summing to 64 s.", "BoltzTraP2, band interpolation and Boltzmann transport (5 atoms, 4 bands, 616 irreducible k-points): 19 s on 4 vCPUs (Intel Xeon).", "Together these used 5.5 vCPU-minutes."]}}